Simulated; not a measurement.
{"formula": "Zr2NiN", "space_group": "Cmcm", "property": "Bader charges", "method": {"name": "r²SCAN, with Bader's analysis of the density", "program": "our DFT code", "known_error": "In our tests on over 100 crystals, our DFT code's and VASP's mean charges of an element differed by 0.01 e in the median, and by about 0.3 e at most, in perchlorates, where our DFT code's match a calculation with all the electrons."}, "notes": ["Sites are numbered by element in the order of the structure's list, and are given only where an element's atoms differ by 0.05 e or more.", "A Bader charge is not an oxidation state: in a salt it's usually smaller, and in an alloy it also counts how the atoms share the space.", "Our own script averages the atoms' charges, and gives any maximum of the density on a bond between two like atoms of a non-metal or metalloid to those atoms.", "Electrons between the atoms, as in an electride, count as an atom's unless the density has a maximum there."], "values": {"mean_charges_e": {"Zr": 1.66, "Ni": -1.35, "N": -1.97}, "charges_of_unlike_sites_e": {"Zr1": 1.51, "Zr2": 1.81}, "mean_basin_volumes_Å3": {"Zr": 13.4, "Ni": 17.3, "N": 13.4}}, "structure": {"cell": {"a": 3.349, "b": 20.087, "c": 3.42}, "sites": [["Zr", "4c", 0, 0.0832, 0.25], ["Zr", "4c", 0, 0.3037, 0.25], ["Ni", "4c", 0, 0.458, 0.25], ["N", "4c", 0, 0.1936, 0.25]], "relaxed_in": "r²SCAN", "starting_structure": "a calculated one from the Alexandria database"}, "ground_state": {"method": "r²SCAN", "program": "our DFT code", "energy_above_hull_meV_per_atom": 56, "magnetic_order": "none"}, "repeats": [{"of": "Bader's analysis", "report": ["The program critic2 divided VASP's r²SCAN density of our DFT code's structure among the atoms by Bader's method.", "Bader charges, in e, as each element's mean: Zr +1.65, Ni −1.33 and N −1.96.", "Where an element's atoms differ, their charges by site are: Zr1 +1.49 and Zr2 +1.81."]}], "run_times": {"this_property": ["Our DFT code, r²SCAN single point with Bader charges (8 atoms, 810 k-points): 61 s on 4 vCPUs (Intel Xeon)."]}}